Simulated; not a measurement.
{"series": "The step along [-111] between (211) terraces, on the (734) faces of bcc crystals", "what_changes": "the crystal", "about": "These values are gathered from the members' own records, and the series may have further members that aren't given here. A pair of members is compared in the methods that have both. The methods disagree on it if two put it in opposite orders, each by more than any stated margin, and it's otherwise too close to tell if one is within that margin. Signs are counted likewise. A percentage is null where the mean size is within the margin. Agreement between methods doesn't show that they're right.", "quantities": [{"quantity": "the step's energy, in meV/Å", "methods_and_checks": ["Single points in VASP on PBEsol's structures, each stretched to the method's own bulk lattice, at 0 K and with no reconstruction. The slabs are about 18 Å thick, with 0.3 eV of smearing. The method missed our check against 13 measured step energies: r²SCAN+rVV10 was within 20% on Cu, Ag, Pt and Pb, but far off on TiN(111) and Nb(110). Its dipoles were 28% and 76% under two measured ones."], "members": [{"member": "Mo", "r²SCAN+rVV10": 78.8, "PBEsol": 69.7, "RPBE": 65.5, "LDA": 71.2}, {"member": "W", "note": "A numerical check moves PBEsol's 187 meV by 46 meV, so the values may be off by about as much. The thinner slab moves PBEsol's dipole of -0.027 debye by 0.023, so the dipoles are only rough.", "r²SCAN+rVV10": 77.9, "PBEsol": 68.4, "RPBE": 63.1, "LDA": 70.4}], "agreement": {"margin": 3.0, "all methods": {"on_each_member's_sign": {"agree": 2, "disagree": 0}, "on_each_pair's_order": {"agree": 0, "disagree": 0, "too_close_to_tell": 1}}, "PBEsol against r²SCAN+rVV10": {"on_each_member's_sign": {"agree": 2, "disagree": 0}, "on_each_pair's_order": {"agree": 0, "disagree": 0, "too_close_to_tell": 1}, "mean_difference": -9.3, "mean_absolute_difference_as_percent_of_the_mean_size": 11.9, "mean_absolute_difference_in_changes_between_members_as_percent_of_their_mean_size": null}, "RPBE against r²SCAN+rVV10": {"on_each_member's_sign": {"agree": 2, "disagree": 0}, "on_each_pair's_order": {"agree": 0, "disagree": 0, "too_close_to_tell": 1}, "mean_difference": -14.1, "mean_absolute_difference_as_percent_of_the_mean_size": 17.9, "mean_absolute_difference_in_changes_between_members_as_percent_of_their_mean_size": null}, "LDA against r²SCAN+rVV10": {"on_each_member's_sign": {"agree": 2, "disagree": 0}, "on_each_pair's_order": {"agree": 0, "disagree": 0, "too_close_to_tell": 1}, "mean_difference": -7.55, "mean_absolute_difference_as_percent_of_the_mean_size": 9.6, "mean_absolute_difference_in_changes_between_members_as_percent_of_their_mean_size": null}}}, {"quantity": "the step's dipole, in debye for each period", "methods_and_checks": ["Single points in VASP on PBEsol's structures, each stretched to the method's own bulk lattice, at 0 K and with no reconstruction. The slabs are about 18 Å thick, with 0.3 eV of smearing. The method missed our check against 13 measured step energies: r²SCAN+rVV10 was within 20% on Cu, Ag, Pt and Pb, but far off on TiN(111) and Nb(110). Its dipoles were 28% and 76% under two measured ones."], "members": [{"member": "Mo", "r²SCAN+rVV10": -0.039, "PBEsol": -0.044, "RPBE": -0.045, "LDA": -0.045}, {"member": "W", "note": "A numerical check moves PBEsol's 187 meV by 46 meV, so the values may be off by about as much. The thinner slab moves PBEsol's dipole of -0.027 debye by 0.023, so the dipoles are only rough.", "r²SCAN+rVV10": -0.023, "PBEsol": -0.027, "RPBE": -0.03, "LDA": -0.027}], "agreement": {"margin": 0.02, "all methods": {"on_each_member's_sign": {"agree": 2, "disagree": 0}, "on_each_pair's_order": {"agree": 0, "disagree": 0, "too_close_to_tell": 1}}, "PBEsol against r²SCAN+rVV10": {"on_each_member's_sign": {"agree": 2, "disagree": 0}, "on_each_pair's_order": {"agree": 0, "disagree": 0, "too_close_to_tell": 1}, "mean_difference": -0.0045, "mean_absolute_difference_as_percent_of_the_mean_size": 14.5, "mean_absolute_difference_in_changes_between_members_as_percent_of_their_mean_size": null}, "RPBE against r²SCAN+rVV10": {"on_each_member's_sign": {"agree": 2, "disagree": 0}, "on_each_pair's_order": {"agree": 0, "disagree": 0, "too_close_to_tell": 1}, "mean_difference": -0.0065, "mean_absolute_difference_as_percent_of_the_mean_size": 21.0, "mean_absolute_difference_in_changes_between_members_as_percent_of_their_mean_size": null}, "LDA against r²SCAN+rVV10": {"on_each_member's_sign": {"agree": 2, "disagree": 0}, "on_each_pair's_order": {"agree": 0, "disagree": 0, "too_close_to_tell": 1}, "mean_difference": -0.005, "mean_absolute_difference_as_percent_of_the_mean_size": 16.1, "mean_absolute_difference_in_changes_between_members_as_percent_of_their_mean_size": null}}}]}